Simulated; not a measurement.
{"formula": "FeGeOTe", "space_group": "P2_12_12_1", "property": "electric field gradients and quadrupole couplings", "method": {"name": "r²SCAN", "program": "dft", "known_error": "In our tests on 74 crystals, none a known magnet or with a U, 83 quadrupole couplings lay typically 10% from the measured ones, but small ones can be far off, and in four salts with nearly degenerate d orbitals Fe's Mössbauer splittings were mostly 1.6 to 3 times too large."}, "notes": ["The gradients are for atoms at rest. Vzz is the tensor's principal value of largest size. A coupling is the size of eQVzz/h, for the isotope's tabulated quadrupole moment Q (Stone, IAEA, INDC(NDS)-0833, 2021).", "Spin–orbit coupling is left out, which can move the gradients at and beside Te. In our tests it moved some heavy elements' by next to nothing, and Bi's in Bi₂Se₃ by over half.", "The gradients are those of the magnetic state, whose order, uneven filling of the orbitals or slight distortion can give a site a gradient or an asymmetry that the structure's symmetry forbids. Where it makes a site's atoms differ, the largest is given. An NQR line leaves out the hyperfine field of that order, which would split it.", "The remaining notes are on the crystal's structure and ground state.", "r²SCAN can choose the wrong magnetic order, or give one to a crystal that really has none."], "caution": "Some of these results are doubtful; see the notes after them.", "values": {"sites": {"Fe": {"Vzz_1e21_V_per_m2": 3.61, "asymmetry": 0.64}, "Ge": {"Vzz_1e21_V_per_m2": -9.29, "asymmetry": 0.62, "isotope": "73Ge", "quadrupole_coupling_size_MHz": 44.0, "highest_NQR_line_MHz": 7.1}, "O": {"Vzz_1e21_V_per_m2": -6.28, "asymmetry": 0.98, "isotope": "17O", "quadrupole_coupling_size_MHz": 3.89, "highest_NQR_line_MHz": 1.03}, "Te": {"Vzz_1e21_V_per_m2": 24.1, "asymmetry": 0.36}}}, "structure": {"cell": {"a": 5.89, "b": 6.709, "c": 8.374}, "sites": [["Fe", "4a", 0.0305, 0.1964, 0.0041], ["Ge", "4a", 0.0632, 0.6468, 1.026], ["O", "4a", 0.2375, 0.4178, 1.0142], ["Te", "4a", 0.255, 0.0178, 0.749]], "relaxed_in": "r²SCAN", "starting_structure": "a calculated one from the Open Quantum Materials Database"}, "ground_state": {"method": "r²SCAN", "program": "dft", "energy_above_hull_meV_per_atom": 229, "magnetic_order": "antiferromagnetic"}, "notes_on_the_results": {"notes": ["By Löwdin's projections, O's p orbital along the axis of Vzz holds 1.81 electrons, and the two across it 1.65 each on average. These counts move charge from anions to cations, so they compare only between sites with like neighbours, and to about 0.03 electron. In our tests an imbalance of under 0.2 electron followed the gradient poorly.", "Where the asymmetry is near 1, Vzz's sign and axis say little.", "The remaining notes are on the crystal's structure and ground state.", "Without a U, the gap in r²SCAN of a compound with moments on an open d shell can be several times too narrow."]}, "run_times": {"this_property": ["r²SCAN single point with electric field gradients (16 atoms, 120 k-points, spin-polarised): 76 s on 16 vCPUs (AMD EPYC).", "r²SCAN single point (16 atoms, 120 k-points, spin-polarised): 77 s on 16 vCPUs (AMD EPYC).", "Together these used 41 vCPU-minutes."]}}